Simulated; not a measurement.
{"formula": "Li2SrGeS4", "space_group": "I-42m", "property": "point defect", "of": {"defect": "Co on Li's site"}, "method": {"name": "HSE06 supercell at one k-point, with the atoms held where r²SCAN left them after a search in PBEsol, and corrected for its size", "program": "VASP 6.6.1, with our DFT code for the band gap and the permittivities, and pydefect 0.10.1 for the correction", "known_error": "Twelve levels of V to Ni in five semiconductors, none an oxide or halide, lay 0.2 eV too near the valence band on average and up to 0.75."}, "notes": ["Charges from +4 to −2 were calculated, in a supercell of 48 atoms whose images lie 10.2 Å apart. There, at one mean-value k-point, away from Γ, VASP relaxed 38 defect structures with PBEsol, and then, with r²SCAN, the best at each charge that the defect held. A relaxation stops, often at its first step in the second functional, once it is predicted to gain under 4 meV more in the first or 8 meV in the second, and that gain is counted. One that runs out of steps may have up to 50 meV left. The size correction (after Kumagai and Oba) uses a static permittivity of 8.7 to 9.9 by axis.", "VASP then ran HSE06 on five of the defect's structures and on the perfect cell, with the atoms held. Those are the states that were stable in r²SCAN or might become so, with any other spin that lay lowest in PBEsol but that neither of the two could hold, and the hybrid hasn't tested any other charge. The valence-band top is the perfect cell's highest level, moved by r²SCAN's step from its k-point to the true top, and the gap of 3.2 eV is HSE06's by our DFT code.", "Where Co has a partly filled d or f shell, its levels are less sure, since its structures and spins come from semilocal functionals, and a hybrid too can misplace such a shell.", "Only the nearest neighbours are listed, so longer bonds may be left out.", "The remaining notes are on the crystal's structure and ground state.", "The gap in r²SCAN is typically 20 to 30% too narrow, by our tests."], "caution": "Some of these results are doubtful; see the notes after them.", "structure": {"cell": {"a": 6.56, "c": 7.822}, "sites": [["Li", "4d", 0, 0.5, 0.25], ["Sr", "2a", 0, 0, 0], ["Ge", "2b", 0, 0, 0.5], ["S", "8i", 0.1959, 0.1959, 0.3379]], "relaxed_in": "r²SCAN", "starting_structure": "a measured one from the Crystallography Open Database"}, "values": {"host_band_gap_eV": 3.25, "stable_charges": [1, 0], "transition_levels": [{"charges": "+1/0", "above_valence_band_eV": 2.02, "below_conduction_band_eV": 1.23}]}, "ground_state": {"method": "r²SCAN", "program": "our DFT code", "energy_above_hull_meV_per_atom": 0, "magnetic_order": "none"}, "notes_on_the_results": {"notes": ["As the Fermi level rises through the gap, the defect's charge goes from +1 to 0. (+1/0) lies 2.02 eV above the valence-band top and 1.23 eV below the conduction-band bottom. No negative state was found to be stable in the gap (though the crossing (0/−2) lies only 0.17 eV inside the conduction band).", "Counting from the valence-band top, the study from r²SCAN's energies, in the same gap, has (+2/+1) at 0.05 eV; (+1/0) at 1.83 eV.", "At a charge of +1, with three unpaired electrons and 92% of the atoms' spin on one Co, it has 4 S at 2.32 Å, where Li had 4 S at 2.47 Å. At a charge of 0, with two unpaired electrons and 98% of the atoms' spin on one Co, it has 4 S at 2.37 Å, where Li had 4 S at 2.47 Å.", "In HSE06 some of the charge is in a band at a charge of +4, so that state is left out.", "HSE06 often makes so wide a gap too narrow, by a few tenths of an eV or, in the widest, by over 2 eV, so levels may lie further from one edge or both than is given, and one just inside the true gap may be missed."]}, "run_times": {"this_property": ["Our DFT code, r²SCAN single point (8 atoms, 75 k-points): 6 s on 4 vCPUs (Intel Xeon).", "Our DFT code, HSE06 single point with band energies (8 atoms, 75 k-points, bands at 3 k-points): 24 s on 16 vCPUs (AMD EPYC).", "Our DFT code, r²SCAN single point with band energies (8 atoms, 5×5×5 k-mesh, bands at 4 k-points): 5 s on 4 vCPUs (Intel Xeon).", "Our DFT code, r²SCAN DFPT Γ-point phonons, permittivity and Born charges with their ground state (8 atoms, 5×5×5 k-mesh, further k-points of its own for the field's response): 18 s on 16 vCPUs (AMD EPYC).", "pydefect, finite-size charge corrections, 45 runs: 1 to 4 s each on 4 vCPUs, summing to 91 s.", "Its runs, timed or not, include those on the perfect crystal, and the semilocal search for the defect's structures."]}}